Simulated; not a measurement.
{"material": "amorphous SiO₂/largely crystalline HfO₂ with an oxide layer of 75% Ba and 25% Pb", "family": "dipole layers between amorphous silica and largely crystalline hafnia", "design": {"dopant": "Pb", "codopant": "Ba", "share": 75}, "added_cations_1e14_per_cm2": {"Ba": 5.44, "Pb": 1.81}, "method": "Learned potentials made this structure. NEP89 quenched the two films, and PET-MAD relaxed them, and then, with every mass set to 25 u, melted the middle of the stack at 5000 K, held it at 3200 K for 4.5 ps, cooled it to 1400 K in 9 ps and then to 100 K, and relaxed it. r²SCAN at 500 eV (PAW, Γ point, dipole correction) then relaxed it for up to 12 steps, towards 0.12 eV/Å. Atoms tagged 0 stayed where the potentials put them, and those tagged 2 moved as one body. The undoped stacks' and crystalline oxides' values were calculated beforehand in the DFT code, with the same PAW files. A threshold shift is the vacuum step of a blank, which is the same stack with a layer of HfO₂, less this stack's.", "check_against_measurements": "This method missed its check: for six elements, differences between mean shifts were 0.32 V off, where 0.25 was allowed and predicting no change gives 0.44. That supports a large change's direction, and not its size. The other quantities are unchecked. No measured shift was compared for Ba. No measured shift was compared for Pb.", "limits": "There is no silicon channel, gate metal or fixed charge, and the layer was put at the interface by hand. The potentials have no explicit long-range electrostatics. PET-MAD's energies favour large dipoles more than r²SCAN's do, so it probably exaggerates differences between layers. The slab's free faces can set its gap. The melt's height is fixed by an assumed volume for each oxide, which the added thickness mostly repeats.", "note": "This is one small glass. Its step scatters from glass to glass by 0.6 to 1.2 V, depending on the layer, so only the mean of many is a prediction. A state's shares are as the DFT code divides it among the atoms, and another division would give other shares.", "zero_of_the_shifts": "The blank only adds HfO₂ to HfO₂, which should shift nothing, yet its vacuum step lies 0.26 ± 0.05 V from that of the stack with no layer, for an unknown cause. So the zero of these shifts is unsure by about that much, and those from the blank were mostly more negative than the measured ones.", "threshold_shift_of_all_cells_V": {"mean": -1.368, "standard_error": 0.085, "cells": 128, "mean_from_the_stack_with_no_layer": -1.103}, "r2SCAN": {"vacuum_step_hafnia_less_silica_eV": 2.432, "slab_gap_eV": 1.406, "highest_filled_state_shares": {"O": 0.95, "Si": 0.0, "Hf": 0.04, "Ba": 0.0, "Pb": 0.0}, "lowest_empty_state_shares": {"O": 0.61, "Si": 0.39, "Hf": 0.0, "Ba": 0.0, "Pb": 0.0}, "threshold_shift_V": -4.04, "largest_force_left_eV_per_angstrom": 0.086, "dopants": {"Ba": {"effective_coordination_number": 5.33, "oxygen_bond_angstrom": 2.689, "share_of_its_oxygens_on_Si": 0.38, "share_of_its_oxygens_on_Hf": 0.62}, "Pb": {"effective_coordination_number": 3.05, "oxygen_bond_angstrom": 2.242, "share_of_its_oxygens_on_Si": 0.29, "share_of_its_oxygens_on_Hf": 0.71}}, "Si_O_Si_bridges": 44, "oxygens_on_one_Si": 7, "O_O_bonds": 0}, "structure_from_the_learned_potentials": {"cell_angstrom": [10.5, 10.5, 30.0], "elements": "O O O Si O Si O Si O O O Si Si O Si O Si O O Si O O O Si Si O O O Si Si O Si O Si O Si O Si O Si O O Si O Si O O O O Si O O O O O O O O O O Si O Si O Si O O O O O Si O Hf Hf O Hf O O O O O O Hf O Hf Hf O Hf O Hf O O O O O Hf Hf Hf O O Hf O Hf O O O O Hf Hf O O O Hf O O O Hf O O Hf O O O Hf O O O O O O Hf O Hf O O O Hf O O Hf O O Hf O Ba O Ba O Ba Ba O O O O Pb Pb Ba O O Ba", "tags": "1110100110100011111010010000001110010101011001001011010100111100100011102221121221221211112211121112121211212121221211222122212121112122121212211111111111111111", "positions_angstrom": [[2.852, 5.689, 10.167], [2.705, 1.091, 11.864], [4.58, 0.422, 10.027], [3.048, 6.274, 8.679], [5.22, 4.351, 10.493], [3.704, 4.766, 6.213], [3.866, 1.414, 7.724], [3.369, 10.424, 11.011], [9.072, 9.444, 12.448], [5.513, 8.206, 5.599], [6.874, 5.635, 12.066], [8.765, 9.824, 6.532], [5.03, 0.634, 8.541], [2.208, 0.648, 5.775], [9.96, 8.433, 11.472], [4.198, 9.396, 11.942], [5.577, 8.011, 8.789], [6.617, 10.335, 12.176], [8.934, 1.78, 9.893], [8.962, 6.721, 6.723], [5.815, 5.913, 14.566], [8.94, 5.704, 8.002], [10.147, 10.12, 5.687], [3.833, 4.874, 11.213], [7.987, 1.631, 8.518], [7.657, 6.452, 5.752], [0.04, 3.918, 9.16], [5.44, 9.821, 7.649], [5.764, 9.775, 6.042], [8.961, 4.293, 8.799], [0.625, 7.967, 12.49], [5.778, 9.037, 11.736], [0.951, 1.294, 9.323], [3.611, 1.467, 6.124], [2.461, 5.691, 5.611], [5.752, 6.296, 13.04], [8.666, 0.412, 7.721], [7.758, 2.797, 13.54], [1.766, 6.825, 7.857], [0.974, 10.157, 9.358], [6.324, 6.992, 7.796], [7.963, 4.384, 10.088], [1.948, 2.477, 12.333], [6.371, 1.542, 8.591], [6.106, 6.777, 6.191], [8.58, 1.429, 13.094], [8.414, 3.063, 7.869], [5.112, 5.533, 5.788], [2.364, 9.666, 10.038], [1.471, 6.856, 6.248], [6.142, 8.596, 10.14], [10.319, 9.461, 10.185], [4.819, 0.511, 5.447], [4.279, 5.892, 12.391], [8.879, 8.308, 7.128], [2.922, 3.687, 11.793], [3.632, 4.993, 7.834], [3.628, 3.132, 5.801], [9.181, 7.174, 10.916], [8.734, 4.038, 13.785], [8.004, 10.418, 13.12], [6.025, 7.881, 12.789], [1.202, 9.896, 6.194], [1.726, 8.403, 5.714], [6.733, 4.302, 11.173], [1.096, 9.805, 7.798], [4.09, 7.516, 8.877], [7.354, 10.024, 5.715], [6.819, 3.038, 12.155], [0.54, 2.689, 11.456], [10.475, 2.396, 9.967], [10.402, 6.494, 5.981], [4.043, 9.442, 24.119], [9.299, 9.437, 24.131], [5.189, 0.689, 24.553], [2.87, 9.369, 20.433], [1.624, 4.126, 20.892], [0.263, 2.437, 22.735], [0.268, 0.799, 16.869], [5.515, 5.941, 22.734], [5.185, 4.192, 24.548], [4.14, 0.459, 20.538], [4.039, 5.938, 24.118], [8.045, 2.437, 22.548], [5.608, 0.701, 19.199], [1.38, 0.689, 23.017], [7.078, 5.537, 18.784], [10.308, 7.255, 17.999], [8.952, 7.52, 16.63], [8.025, 5.892, 20.466], [0.266, 9.439, 22.736], [8.04, 5.941, 22.547], [1.59, 0.751, 20.846], [6.786, 4.061, 20.893], [2.122, 9.975, 18.686], [1.375, 7.688, 23.013], [2.99, 9.1, 17.031], [2.965, 2.456, 20.354], [7.017, 7.702, 20.9], [2.749, 0.694, 24.492], [0.369, 0.674, 19.052], [10.442, 7.683, 24.546], [2.776, 6.126, 20.348], [5.185, 7.689, 24.55], [1.65, 2.51, 18.835], [6.81, 0.84, 20.925], [8.003, 0.689, 24.51], [5.62, 4.055, 18.999], [4.04, 2.438, 24.121], [1.485, 5.88, 18.911], [2.788, 5.936, 22.53], [9.371, 0.609, 20.568], [1.376, 4.187, 23.014], [2.794, 9.45, 22.531], [6.85, 2.429, 14.83], [5.52, 9.442, 22.74], [8.229, 2.368, 20.404], [5.165, 4.835, 17.245], [2.746, 4.19, 24.487], [9.297, 2.435, 24.131], [0.26, 5.936, 22.731], [9.892, 5.198, 17.766], [8.0, 7.69, 24.504], [6.631, 4.19, 23.03], [10.442, 4.186, 24.549], [6.919, 2.353, 18.742], [2.793, 2.437, 22.53], [9.313, 7.295, 19.854], [2.746, 7.691, 24.482], [9.61, 2.372, 18.809], [8.443, 9.273, 20.285], [1.316, 7.97, 16.853], [9.294, 5.935, 24.13], [3.855, 7.758, 19.658], [7.999, 4.188, 24.504], [8.049, 9.447, 22.548], [0.308, 4.111, 19.17], [10.446, 0.686, 24.551], [1.627, 7.774, 20.971], [6.635, 0.69, 23.034], [2.679, 10.288, 15.505], [5.519, 2.439, 22.74], [6.63, 7.69, 23.031], [4.805, 10.188, 17.576], [0.053, 9.015, 14.888], [1.667, 2.533, 13.864], [7.885, 5.028, 16.123], [9.93, 9.393, 18.772], [8.272, 0.93, 16.776], [10.291, 5.418, 12.187], [4.403, 2.353, 18.894], [7.646, 9.997, 14.621], [4.053, 4.521, 20.172], [4.161, 7.681, 16.311], [1.988, 1.912, 16.142], [3.81, 5.589, 15.732], [6.199, 7.735, 17.799], [7.211, 9.848, 18.834], [9.343, 4.258, 20.533], [5.11, 0.385, 14.769]]}, "structure_after_r2SCAN": {"cell_angstrom": [10.5, 10.5, 30.0], "elements": "O O O Si O Si O Si O O O Si Si O Si O Si O O Si O O O Si Si O O O Si Si O Si O Si O Si O Si O Si O O Si O Si O O O O Si O O O O O O O O O O Si O Si O Si O O O O O Si O Hf Hf O Hf O O O O O O Hf O Hf Hf O Hf O Hf O O O O O Hf Hf Hf O O Hf O Hf O O O O Hf Hf O O O Hf O O O Hf O O Hf O O O Hf O O O O O O Hf O Hf O O O Hf O O Hf O O Hf O Ba O Ba O Ba Ba O O O O Pb Pb Ba O O Ba", "tags": "1110100110100011111010010000001110010101011001001011010100111100100011102221121221221211112211121112121211212121221211222122212121112122121212211111111111111111", "positions_angstrom": [[2.84, 5.681, 10.153], [2.739, 1.123, 11.847], [4.571, 0.417, 10.015], [3.048, 6.274, 8.679], [5.223, 4.358, 10.456], [3.704, 4.766, 6.213], [3.866, 1.414, 7.724], [3.365, 10.423, 11.019], [8.981, 9.36, 12.333], [5.513, 8.206, 5.599], [6.87, 5.718, 11.946], [8.765, 9.824, 6.532], [5.03, 0.634, 8.541], [2.208, 0.648, 5.775], [10.0, 8.442, 11.405], [4.191, 9.368, 11.906], [5.59, 7.959, 8.843], [6.605, 10.398, 12.108], [8.936, 1.786, 9.884], [8.962, 6.721, 6.723], [5.868, 5.861, 14.469], [8.94, 5.704, 8.002], [10.147, 10.12, 5.687], [3.859, 4.893, 11.195], [7.987, 1.631, 8.518], [7.657, 6.452, 5.752], [0.04, 3.918, 9.16], [5.44, 9.821, 7.649], [5.764, 9.775, 6.042], [8.961, 4.293, 8.799], [0.736, 8.134, 12.388], [5.784, 9.072, 11.757], [0.937, 1.323, 9.266], [3.611, 1.467, 6.124], [2.461, 5.691, 5.611], [5.782, 6.334, 12.983], [8.666, 0.412, 7.721], [7.936, 2.841, 13.399], [1.766, 6.825, 7.857], [0.963, 10.192, 9.35], [6.324, 6.992, 7.796], [7.927, 4.387, 10.028], [1.971, 2.501, 12.322], [6.371, 1.542, 8.591], [6.106, 6.777, 6.191], [8.664, 1.429, 12.898], [8.414, 3.063, 7.869], [5.112, 5.533, 5.788], [2.343, 9.701, 10.033], [1.471, 6.856, 6.248], [6.16, 8.584, 10.156], [10.271, 9.516, 10.126], [4.819, 0.511, 5.447], [4.3, 5.974, 12.31], [8.879, 8.308, 7.128], [2.95, 3.72, 11.794], [3.632, 4.993, 7.834], [3.628, 3.132, 5.801], [9.381, 7.097, 10.842], [8.926, 4.087, 13.5], [8.025, 10.44, 13.024], [6.066, 7.925, 12.8], [1.202, 9.896, 6.194], [1.726, 8.403, 5.714], [6.744, 4.337, 11.143], [1.096, 9.805, 7.798], [4.09, 7.516, 8.877], [7.354, 10.024, 5.715], [6.844, 3.079, 12.123], [0.584, 2.698, 11.422], [10.477, 2.41, 9.964], [10.402, 6.494, 5.981], [4.195, 9.601, 23.881], [9.452, 9.596, 23.893], [5.342, 0.848, 24.315], [3.022, 9.514, 20.206], [1.78, 4.283, 20.634], [0.416, 2.596, 22.496], [0.442, 0.966, 16.656], [5.667, 6.1, 22.496], [5.338, 4.351, 24.31], [4.315, 0.566, 20.307], [4.191, 6.098, 23.88], [8.198, 2.596, 22.31], [5.773, 0.847, 18.998], [1.533, 0.848, 22.778], [7.25, 5.664, 18.527], [10.483, 7.356, 17.758], [9.168, 7.636, 16.354], [8.175, 6.043, 20.235], [0.419, 9.598, 22.498], [8.193, 6.1, 22.309], [1.756, 0.908, 20.604], [6.947, 4.22, 20.648], [2.285, 10.138, 18.449], [1.528, 7.847, 22.774], [3.175, 9.193, 16.861], [3.11, 2.617, 20.145], [7.174, 7.856, 20.634], [2.902, 0.853, 24.253], [0.526, 0.806, 18.862], [10.595, 7.842, 24.308], [2.92, 6.281, 20.109], [5.338, 7.848, 24.311], [1.821, 2.659, 18.59], [6.97, 1.012, 20.683], [8.156, 0.848, 24.271], [5.775, 4.195, 18.816], [4.192, 2.598, 23.883], [1.644, 6.017, 18.654], [2.941, 6.094, 22.291], [9.526, 0.748, 20.344], [1.529, 4.346, 22.776], [2.947, 9.609, 22.293], [7.137, 2.559, 14.768], [5.673, 9.601, 22.501], [8.393, 2.525, 20.189], [5.252, 4.938, 17.068], [2.898, 4.349, 24.249], [9.45, 2.594, 23.892], [0.413, 6.095, 22.492], [10.074, 5.302, 17.488], [8.153, 7.849, 24.266], [6.783, 4.349, 22.792], [10.595, 4.345, 24.31], [7.083, 2.498, 18.506], [2.945, 2.596, 22.292], [9.469, 7.425, 19.592], [2.899, 7.85, 24.243], [9.776, 2.511, 18.6], [8.605, 9.404, 20.065], [1.498, 8.09, 16.636], [9.447, 6.094, 23.892], [3.972, 7.927, 19.329], [8.152, 4.347, 24.266], [8.202, 9.606, 22.31], [0.464, 4.248, 18.937], [10.599, 0.845, 24.313], [1.786, 7.922, 20.718], [6.787, 0.849, 22.795], [2.827, 10.368, 15.336], [5.672, 2.598, 22.502], [6.782, 7.849, 22.793], [4.997, 10.37, 17.302], [0.245, 9.258, 14.783], [1.649, 2.585, 13.834], [8.019, 5.082, 15.969], [10.083, 9.542, 18.523], [8.451, 1.023, 16.673], [10.617, 5.501, 12.284], [4.565, 2.5, 18.726], [7.677, 10.099, 14.534], [4.214, 4.69, 19.967], [4.337, 7.774, 16.123], [2.207, 2.015, 16.086], [3.842, 5.711, 15.668], [6.387, 7.877, 17.587], [7.371, 9.988, 18.619], [9.5, 4.423, 20.284], [5.241, 0.666, 14.806]]}, "run_times": ["melt and quench of 2 cells with the learned potential PET-MAD, 64 runs (160 atoms): 2,989 to 5,808 s each on 4 vCPUs (AMD EPYC, Intel Xeon).", "r²SCAN relaxation, 128 runs (160 atoms): 133 to 1,210 s each on 16 vCPUs (AMD EPYC, Intel Xeon).", "HSE06 single point, 4 runs (160 atoms): 426 to 1,100 s each on 16 vCPUs (AMD EPYC, Intel Xeon)."]}